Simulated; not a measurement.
{"formula": "Ag2In2TeS3", "space_group": "C2", "property": "Pockels effect", "method": {"name": "r²SCAN perturbation theory for χ⁽²⁾, the Raman tensors and the Born charges, and r²SCAN+rVV10 finite displacements for the vibrations at Γ, in a clamped cell at 0 K and at low optical frequency", "program": "The DFT code, with our own scripts for combining those by Veithen, Gonze and Ghosez's formula", "known_error": "In our tests on three crystals whose gaps in r²SCAN are under 1.5 eV, CdSe's r was 0.9 times the measured one, GaAs's 1.4 times, and CuCl's had the wrong sign."}, "notes": ["r is in Voigt's notation, with x along a, y along b and z normal to both. Symmetry gives the entries that aren't listed, and all change sign in the inverted crystal.", "Each largest value is over all polarisations of the light and directions of the field. The field's sense, which isn't given, is the one that makes r positive, and its parts' signs follow that.", "A field E changes the refractive index n by −n³rE/2.", "The electrons' and the ions' parts are given for the six largest entries only.", "The values leave out spin–orbit coupling.", "The remaining notes are on the crystal's structure and ground state.", "r²SCAN+rVV10 puts Cu's and Ag's filled d levels too high, so such a compound's gap is typically 0.6 to 1.1 eV too narrow, and can close."], "structure": {"cell": {"a": 13.012, "b": 5.93, "c": 6.091, "beta": 116.75}, "sites": [["Ag", "4c", 0.1423, 0, 0.8636], ["In", "4c", 0.1276, 0.4635, 0.3885], ["Te", "2a", 0, 0.7439, 0], ["S", "2b", 0, 0.2295, 0.5], ["S", "4c", 0.2488, 0.2185, 0.2667]], "relaxed_in": "r²SCAN+rVV10", "starting_structure": "a calculated one, made by putting other elements into a structure from the Materials Project or the Crystallography Open Database and relaxing it with the learned potential PET-OMat"}, "values": {"largest_r_pm_per_V": 6.24, "largest_n3r_pm_per_V": 129, "largest_n3r_over_the_permittivity_along_the_field_pm_per_V": 12.0, "of_the_largest_r": {"light_polarised": "at θ = 44° from z and φ = 63° from x", "field": "at θ = 43° from z and φ = 56° from x", "electrons_part_pm_per_V": 4.18, "ions_part_pm_per_V": 2.06, "clamped_permittivity_along_the_field": 10.7, "vibrations_that_give_most": [{"frequency_cm-1": 211, "part_pm_per_V": 1.06, "kinetic_energy": "82% on S"}, {"frequency_cm-1": 267, "part_pm_per_V": 0.85, "kinetic_energy": "90% on S"}, {"frequency_cm-1": 173, "part_pm_per_V": -0.58, "kinetic_energy": "52% on In and 44% on Te"}]}, "r_pm_per_V": {"r43": -3.94, "r32": -3.81, "r41": -2.87, "r63": -2.73, "r52": -2.63, "r12": 1.41, "r22": -1.32, "r61": 0.49}, "electrons_parts_pm_per_V": {"r43": -2.55, "r32": -2.47, "r41": -1.69, "r63": -1.7, "r52": -1.66, "r12": -0.23}, "ions_parts_pm_per_V": {"r43": -1.38, "r32": -1.34, "r41": -1.18, "r63": -1.03, "r52": -0.97, "r12": 1.64}, "refractive_indices_for_light_polarised": {"at θ = 63° from z and φ = 180° from x": 2.696, "along b": 2.716, "at θ = 27° from z and φ = 0° from x": 2.758}}, "ground_state": {"method": "r²SCAN+rVV10", "program": "dft", "energy_above_hull_meV_per_atom": 43, "magnetic_order": "none"}, "notes_on_the_results": {"notes": ["The electrons' response keeps r²SCAN's own gap, which is about 0.8 eV on its k-mesh, though a mesh can miss the band edges. The cell is clamped, as above its acoustic resonances, so the part that a piezoelectric strain adds is left out.", "The product n³r is largest for about the same light and field as r.", "The ratio of n³r to the clamped permittivity along the field is largest for about the same light and field as r."]}, "run_times": {"this_property": ["r²SCAN DFPT Raman tensors and χ⁽²⁾ with their ground state (8 atoms, 4×4×4 k-mesh, 7×7×7 k-mesh for the density and further k-points of its own for the field's response): 12 min on 16 vCPUs (AMD EPYC).", "r²SCAN+rVV10 finite-difference Γ-point phonons with their ground state (8 atoms, 200 k-points): 2.0 min on 16 vCPUs (AMD EPYC).", "r²SCAN DFPT permittivity and Born charges with their ground state (8 atoms, 200 k-points, further k-points of its own for the field's response): 75 s on 16 vCPUs (AMD EPYC).", "Together these used 4.1 vCPU-hours."]}}